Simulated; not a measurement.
{"formula": "Cu2CdSnS4", "space_group": "I-42m", "property": "refractive index and optical absorption", "method": {"name": "r²SCAN by independent particles, moved to HSE06's gap, without excitons, local fields, phonons or spin–orbit coupling", "program": "dft", "known_error": "In our tests on 54 crystals with direct gaps over 1.2 eV, it missed the refractive index measured below the gap by 3% on average, while Abbe numbers were about a quarter too high, and absorption near the edge was often only half the measured."}, "notes": ["The onsets share the error of HSE06's gap. In our tests on 80 compounds of Cu or Ag, HSE06 missed the measured gap by 0.35 eV on average, and was usually too narrow.", "The remaining notes are on the crystal's structure and ground state.", "The ground state's two gaps alone don't show whether spin–orbit coupling has inverted the bands.", "r²SCAN puts Cu's and Ag's filled d levels too high, so such a compound's gap is typically 0.6 to 1.1 eV too narrow, and can close."], "caution": "Some of these results are doubtful; see the notes after them.", "structure": {"cell": {"a": 5.583, "c": 10.879}, "sites": [["Cu", "4d", 0, 0.5, 0.25], ["Cd", "2a", 0, 0, 0], ["Sn", "2b", 0, 0, 0.5], ["S", "8i", 0.2415, 0.2415, 0.3603]], "relaxed_in": "r²SCAN", "starting_structure": "a calculated one from the Materials Project"}, "values": {"refractive_index_at_long_wavelengths": 2.83, "electronic_permittivity": 7.99, "refractive_index_at_589_nm": 3.03, "refractive_index_at_589_nm_by_polarisation": {"across c": 2.99, "along c": 3.11}, "birefringence_at_long_wavelengths": 0.174, "birefringence_at_589_nm": 0.13, "abbe_number": null, "onset_of_direct_absorption_at_1_per_μm_eV": 1.08, "onset_above_band_gap_eV": 0.02, "onset_of_direct_absorption_at_10_per_μm_eV": 2.11, "direct_absorption_at_589_nm_per_μm": 9.9, "efficiency_of_an_ideal_solar_cell_0.5_μm_thick_by_direct_absorption_percent": 31.7}, "ground_state": {"method": "r²SCAN", "program": "dft", "energy_above_hull_meV_per_atom": 6, "magnetic_order": "none"}, "notes_on_the_results": {"notes": ["Every transition is moved up by 0.78 eV, which makes the least direct gap 1.07 eV, as in HSE06. That is also its band gap.", "The transition across r²SCAN's least direct gap, at Γ, is allowed: its Kane energy 2|p|²/m is 3.6 eV, as a mean over polarisations (3.1 across c and 4.5 along c). That is summed over the 3 transitions within about 0.03 eV of the lowest.", "The polarisations' onsets lie close together: their spread, from where one reaches 1 per μm to where all do, is 0.03 eV.", "Up to 8 eV, the mean ε₂, smoothed, has peaks of 5.5 at 2.6 eV, 9.1 at 5.2 eV and 8.6 at 6.9 eV.", "Light of 589 nm lies above the direct gap, so the index there is the real part of a complex one, which we haven't tested and which can change fast with the wavelength. The mean index rises by 0.0173 from 656 to 486 nm, for an Abbe number of 117.3, which doesn't count, since the crystal absorbs at or near those wavelengths.", "Sunlight (AM1.5G) offers 44.9 mA/cm² above the band gap of 1.07 eV, of which a film 500 nm thick on a mirror, with no reflection at its front, absorbs 44.3. With only the radiative loss of a perfect absorber with that gap, a film's efficiency would be 31.7%. That is as uncertain as the absorption near the edge.", "The shift exceeds the gap that it corrects, so the strength of the absorption near the edge is uncertain."]}, "run_times": {"this_property": ["HSE06 single point with band energies (8 atoms, 5×5×5 k-mesh, bands at 1 k-point): 59 s on 16 vCPUs (AMD EPYC).", "r²SCAN single point with independent-particle optics, 2 runs (8 atoms, 200 k-points): 12 s (1 k-point for the optics, 11 empty bands) and 3.4 min (33 empty bands) on 4 vCPUs (AMD EPYC).", "Together these used 30 vCPU-minutes."]}}